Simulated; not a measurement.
{"formula": "LaInGeS4", "space_group": "P2_1", "property": "point defect", "of": {"defect": "Fe on Ge's site"}, "method": {"name": "DD-RSH-CAM supercell at one k-point, with the atoms held where r²SCAN+rVV10 left them after a search in PBEsol, and corrected for its size", "program": "VASP 6.6.1, with our DFT code for the band gap and the permittivities, and pydefect 0.10.1 for the correction", "known_error": "Only four levels of V to Ni in semiconductors were checked, which were 0.5 eV from measured ones on average and up to 1.2."}, "notes": ["Charges from +2 to −4 were calculated, in a supercell of 56 atoms whose images lie 11.3 Å apart. There, at one mean-value k-point, away from Γ, VASP relaxed 40 defect structures with PBEsol, and then, with r²SCAN+rVV10, the best at each charge that the defect held. A relaxation stops, often at its first step in the second functional, once it is predicted to gain under 4 meV more in the first or 8 meV in the second, and that gain is counted. One that runs out of steps may have up to 50 meV left. The size correction (after Kumagai and Oba) uses a static permittivity of 15.1 to 19.4 by axis.", "Only the nearest neighbours are listed, so longer bonds may be left out.", "The remaining notes are on the crystal's structure and ground state.", "The gap in r²SCAN+rVV10 is typically 20 to 30% too narrow, by our tests."], "caution": "Some of these results are doubtful; see the notes after them.", "values": {"host_band_gap_eV": 2.46, "stable_charges": null, "transition_levels": [{"charges": "+2/-1", "above_valence_band_eV": null, "below_conduction_band_eV": null}, {"charges": "-1/-2", "above_valence_band_eV": null, "below_conduction_band_eV": null}]}, "structure": {"cell": {"a": 6.658, "b": 6.712, "c": 8.517, "beta": 107.42}, "sites": [["La", "2a", 0.2355, 0, 0.0554], ["In", "2a", 0.2801, 0.0933, 0.5676], ["Ge", "2a", 0.2111, 0.5316, 0.8064], ["S", "2a", 0.0244, 0.2744, 0.2364], ["S", "2a", 0.0147, 0.2599, 0.7778], ["S", "2a", 0.4046, 0.5675, 0.0688], ["S", "2a", 0.4103, 0.5181, 0.6423]], "relaxed_in": "r²SCAN+rVV10", "starting_structure": "a calculated one from the Open Quantum Materials Database"}, "ground_state": {"method": "r²SCAN+rVV10", "program": "our DFT code", "energy_above_hull_meV_per_atom": 126, "magnetic_order": "none"}, "notes_on_the_results": {"notes": ["VASP then ran DD-RSH-CAM on seven of the defect's structures and on the perfect cell, with the atoms held. Those are the states that were stable in r²SCAN or might become so, with any other spin that lay lowest in PBEsol but that neither of the two could hold, and the hybrid hasn't tested any other charge. The valence-band top is the perfect cell's highest level, moved by r²SCAN's step from its k-point to the true top, and the gap of 2.5 eV is DD-RSH-CAM's by our DFT code. DD-RSH-CAM's share of exact exchange falls from 100% at short range to 16% at long range, which is the inverse of the crystal's electronic permittivity, and is half way between at 0.4 Å.", "As the Fermi level rises through the gap, the defect's charge seems to go from +2 to −1, then −2. (+2/−1) isn't settled, and came out 0.39 eV above the valence-band top and 2.07 eV below the conduction-band bottom. It takes more than one electron at once (negative U), and there the charge +1 lies 0.02 eV higher and 0 lies 0.14 eV higher. (−1/−2) isn't settled, and came out 1.60 eV above the valence-band top and 0.86 eV below the conduction-band bottom.", "Counting from the valence-band top, the study from r²SCAN+rVV10's energies, in HSE06's gap of 2.2 eV, has (+1/0) at 0.32 eV; (0/−1) at 0.42 eV; (−1/−2) at 1.55 eV. That puts (+1/0) 1.85 eV, (0/−1) 1.75 eV and (−1/−2) 0.62 eV below HSE06's conduction-band bottom.", "At a charge of −2, with four unpaired electrons and 97% of the atoms' spin on one Fe, it has 4 S at 2.27 to 2.30 Å, where Ge had 4 S at 2.20 to 2.23 Å. At a charge of −1, with five unpaired electrons and 90% of the atoms' spin on one Fe, it has 4 S at 2.24 Å, where Ge had 4 S at 2.20 to 2.23 Å. At a charge of +2, with two unpaired electrons and 68% of the atoms' spin on one Fe, it has 4 S at 2.19 to 2.30 Å, where Ge had 4 S at 2.20 to 2.23 Å.", "In DD-RSH-CAM some of the charge is in a band at a charge of −3, so that state is left out.", "At a charge of +1, DD-RSH-CAM leaves a force of 1.4 eV/Å, net of any in the perfect cell, on an atom of a localised state that misses being stable by 0.02 eV, so that state might gain up to some tenths of an eV by relaxing.", "Where Fe has a partly filled d or f shell, its levels are less sure, since its structures and spins come from semilocal functionals, and a hybrid too can misplace such a shell. At a charge of +2 the host's own atoms have taken moments in the hybrid, which the runs without spin lack. That can make it far too stable, so these levels and energies can't be trusted. Much of the conduction-band bottom lies on La, whose 4f levels r²SCAN+rVV10 misplaces, so the defect's levels are less sure than usual.", "The remaining notes are on the crystal's structure and ground state.", "The crystal's relaxation moved far from the starting structure."]}, "run_times": {"this_property": ["Our DFT code, r²SCAN DFPT permittivity and Born charges with their ground state (14 atoms, 48 k-points, further k-points of its own for the field's response): 34 s on 16 vCPUs (AMD EPYC).", "Our DFT code, RPA@r²SCAN dielectric matrix at one q-point with its ground state (14 atoms, 2 k-points, 1,515 empty bands, 150 eV screening cutoff): 63 s on 16 vCPUs (Intel Xeon).", "Our DFT code, DD-RSH-CAM single point (14 atoms, 24 k-points): 2.5 min on 16 vCPUs (Intel Xeon).", "Our DFT code, DD-RSH-CAM's screened stand-in single point with band energies (14 atoms, 24 k-points, bands at 4 k-points): 2.7 min on 16 vCPUs (AMD EPYC).", "Our DFT code, r²SCAN single point (14 atoms, 24 k-points): 12 s on 4 vCPUs (AMD EPYC).", "Our DFT code, r²SCAN single point (14 atoms, 120 k-points): 12 s on 16 vCPUs (AMD EPYC).", "Our DFT code, r²SCAN single point with band energies, 2 runs (14 atoms, 24 k-points): 17 s (bands at 74 k-points) and 19 s (bands at 85 k-points) on 16 vCPUs (AMD EPYC).", "Our DFT code, r²SCAN single point with band energies (14 atoms, 60 k-points, bands at 4 k-points): 20 s on 4 vCPUs (AMD EPYC).", "Our DFT code, HSE06 single point with band energies (14 atoms, 24 k-points, bands at 4 k-points): 2.7 min on 16 vCPUs (AMD EPYC).", "Our DFT code, r²SCAN DFPT Γ-point phonons, permittivity and Born charges with their ground state (14 atoms, 48 k-points, further k-points of its own for the field's response): 83 s on 16 vCPUs (AMD EPYC).", "pydefect, finite-size charge corrections, 47 runs: 1 to 5 s each on 4 vCPUs, summing to 1.9 min.", "Its runs, timed or not, include those on the perfect crystal, and the semilocal search for the defect's structures."]}}